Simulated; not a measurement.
{"formula": "Nb2CAs", "space_group": "P6_3/mmc", "property": "the elastic constants, and the bulk, shear and Young's moduli", "method": {"name": "small strains, starting from the crystal as relaxed in r²SCAN+D4", "program": "our DFT code", "run_in": "r²SCAN+D4", "as_run": ["Our DFT code strained the relaxed crystal, in r²SCAN+D4."], "in_general": "The cell is strained slightly along each independent direction, its atoms are relaxed, and the elastic constants are read from the stresses, in the ground state's own method and magnetic order. The moduli are Hill's means for a dense polycrystal at 0 K. They say how a perfect crystal gives at first, and nothing of when it yields or breaks. Our DFT code, VASP or ABINIT gives the forces and stresses, and our own scripts fit the constants to them. Outside our DFT code they also relax the atoms, and they correct VASP's stress for its cutoff."}, "notes": ["Our DFT code strained the relaxed crystal, in r²SCAN+D4."], "values": {"bulk_modulus_in_GPa": 220, "shear_modulus_in_GPa": 132, "Young's_modulus_in_GPa": 330}, "structure": {"cell": {"a": 3.335, "c": 11.864}, "sites": [["Nb", "4f", "1/3", "2/3", 0.5944], ["C", "2a", 0, 0, 0], ["As", "2c", "1/3", "2/3", 0.25]], "relaxed_in": "r²SCAN+D4", "starting_structure": "a calculated one from the Materials Project"}, "notes_on_the_results": {"notes": ["Elastic constants in GPa (atoms relaxed under strains of about 2%, x along a and y in the plane of a and b): C₁₁ = 355, C₁₂ = 122, C₁₃ = 163, C₃₃ = 379, C₄₄ = 175.", "A polycrystal, by Hill's mean: bulk modulus 220 GPa, shear modulus 132 GPa, Young's modulus 330 GPa, Poisson's ratio 0.25.", "A scan of these strained cells with the program dftd4 found no sharp step in D4."]}, "run_times": {"this_calculation": ["Our DFT code, r²SCAN+D4 relaxation in a fixed cell for the elastic constants, 5 runs (8 atoms, 2,400 k-points): from 13 s (1 step) to 2.4 min (5 steps) on 16 vCPUs, summing to 4.3 min.", "dftd4, D4 dispersion coefficients under strain (8 atoms): 1 s on 4 vCPUs (AMD EPYC).", "Together these used 69 vCPU-minutes."]}}